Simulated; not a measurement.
{"formula": "NH4CsF2", "space_group": "Pnma", "property": "point defect", "of": {"defect": "interstitial F"}, "method": {"name": "r²SCAN supercell at one k-point, searched from several starting structures in PBEsol, relaxed in VASP, given its energies by single points in our DFT code, corrected for its size, and set against HSE06's band edges", "program": "VASP 6.6.1 for the supercells' structures, with our DFT code for their energies, our DFT code for the band edges and the permittivity, and pydefect 0.10.1 for the correction", "known_error": "This sort of defect wasn't checked systematically, but donors' levels deeper than 0.1 eV were 0.4 eV from measured ones on average, and anion vacancies' 0.6 eV; formation energies were 0.5 eV off for Schottky and Frenkel pairs, nearly all in halides, and a like calculation of neutral oxygen vacancies was 0.8 eV off. All those tests but the oxygen vacancies' had VASP's energies for the supercells, and not our DFT code's. The cells weren't relaxed again in our DFT code, which would usually change the energies only slightly. A capture's relaxation and emission peak are more sensitive to that."}, "notes": ["Charges from +1 to −1 were calculated, in a supercell of 128 atoms whose images lie 11.0 Å apart. There, at one mean-value k-point, away from Γ, VASP relaxed nine defect structures with PBEsol, and then, with r²SCAN, the best at each charge that the defect held. A relaxation stops, often at its first step in the second functional, once it is predicted to gain under 4 meV more in the first or 8 meV in the second, and that gain is counted. One that runs out of steps may have up to 50 meV left. The size correction (after Kumagai and Oba) uses a static permittivity of 6.5 to 9.2 by axis.", "The remaining notes are on the crystal's structure and ground state.", "The gap in r²SCAN is typically 20 to 30% too narrow, by our tests."], "caution": "Some of these results are doubtful; see the notes after them.", "structure": {"cell": {"a": 7.189, "b": 4.139, "c": 13.622}, "sites": [["Cs", "4c", 0.1084, 0.25, 0.1444], ["N", "4c", 0.3574, 0.25, 0.8934], ["H", "4c", 0.2658, 0.25, 0.8331], ["H", "4c", 0.4895, 0.25, 0.8639], ["H", "8d", 0.1698, 0.545, 0.4361], ["F", "4c", 0.1365, 0.25, 0.7398], ["F", "4c", 0.2593, 0.25, 0.4984]], "relaxed_in": "r²SCAN", "starting_structure": "a calculated one from the Materials Project"}, "values": {"host_band_gap_eV": 7.72, "stable_charges": [1, 0, -1], "transition_levels": [{"charges": "+1/0", "above_valence_band_eV": 2.4, "below_conduction_band_eV": 5.32}, {"charges": "0/-1", "above_valence_band_eV": 2.82, "below_conduction_band_eV": 4.9}], "formation_energy_with_fermi_level_at_valence_band_top_eV": {"+1": 0.65, "0": 3.05, "-1": 5.87}, "formation_energy_with_fermi_level_in_mid_gap_eV": 2.01, "growth_for_these_energies": {"chemical_potentials_from_elements_at_0_K_eV": {"F": -3.65}, "in_equilibrium_with": ["N₂ gas at 1000 K and 1 bar", "solid NH₄F from the Materials Project", "solid CsHF₂ from the Materials Project"]}, "opposite_growth": {"chemical_potentials_from_elements_at_0_K_eV": {"F": -3.71}, "in_equilibrium_with": ["N₂ gas at 1000 K and 1 bar", "solid CsF from the Materials Project", "solid CsHF₂ from the Materials Project"], "adds_to_formation_energy_eV": 0.05}, "unpaired_electrons": {"+1": 0, "0": 1, "-1": 0}, "capture_of_a_carrier": {"charge_before": 0, "captures": "electron", "zero_phonon_line_eV": 4.9, "relaxation_energy_eV": null, "mean_phonon_energy_meV": null, "huang_rhys_factor": null, "classical_barrier_to_nonradiative_capture_eV": null, "emission_peak_if_radiative_eV": null, "emission_width_at_300_K_eV": null}}, "ground_state": {"method": "r²SCAN", "program": "our DFT code", "energy_above_hull_meV_per_atom": 0, "magnetic_order": "none"}, "notes_on_the_results": {"notes": ["Aligned by the mean electrostatic potential, HSE06's valence-band top lies 0.97 eV below r²SCAN's, and its conduction-band bottom 0.28 eV above r²SCAN's, whose gap is 6.46 eV with the supercell's settings. Unless it is said below, a deep level stays put while those edges move, so its depth changes by that edge's shift.", "The formation energies and levels are from single points in our DFT code with r²SCAN, at the same k-point, on the structures that VASP relaxed: the perfect cell's and the defect's at charges of +1, 0 and −1. The elements' energies are our DFT code's too, as the chemical potentials are. The structures, the spins, the orbitals that decide which states count and the relaxation that follows a capture are VASP's. So are r²SCAN's own gap and band edges above, and the energy by which the perfect crystal traps a carrier, which therefore compares only roughly with the energies here.", "At a charge of −1, it has 2 H at 1.56 Å, and 4 H atoms have moved 0.8 to 1.0 Å off their sites. At a charge of 0, with one unpaired electron and 86% of the atoms' spin on one N, it has 1 H at 1.07 Å, and one H atom has moved 1.1 Å off its site. At a charge of +1, it has 1 N at 1.45 Å and 1 H at 1.48 Å, and 3 H atoms have moved 0.8 to 0.9 Å away from it.", "By these energies the crystal can't form from F₂, H₂ and N₂ at 1000 K and 1 bar (−1.09 eV for F, −0.71 eV for H and −1.03 eV for N), so the growth that needs the least of those gases is taken, whether or not it is the best. From its element at 0 K, whatever else that would form, it costs 3.65 eV less.", "At a charge of 0 the defect can capture an electron from the conduction-band bottom, which frees 4.90 eV. The energy that the atoms then give to phonons is too sensitive to the small forces that were left on the initial structure, so it isn't given, and nor is what follows from it. Any error in HSE06's gap passes into these energies. The electron is taken from its band's edge, though by this method it first traps itself in this crystal, by 0.50 eV, which would lower the zero-phonon line by as much.", "With the Fermi level less than 1.85 eV below the conduction-band bottom its energy is below zero, so it would form until it had pushed the Fermi level back.", "By this method, the last hole at a charge of +1 is bound hardly more deeply, if at all, than one that traps itself in the perfect crystal, which gains 2.64 eV with its self-interaction avoided. So it may belong or pass to the host, and that charge may not be stable. Each charge's spin was chosen at a k-point that splits degenerate levels, and in PBEsol unless another came close there, so a higher one may be the true one. Only its likeliest places were calculated, so a lower one may have been missed. Only the nearest neighbours are listed, so longer bonds may be left out. HSE06 often makes so wide a gap too narrow, by a few tenths of an eV or, in the widest, by over 2 eV, so levels may lie further from one edge or both than is given, and one just inside the true gap may be missed. The edges' error also passes into the formation energies of charged states, and of those with a shallow or localised carrier."]}, "run_times": {"this_property": ["Our DFT code, r²SCAN single point (32 atoms, 24 k-points): 13 s on 4 vCPUs (AMD EPYC).", "Our DFT code, r²SCAN single point (32 atoms, 96 k-points): 8 s on 16 vCPUs (AMD EPYC).", "Our DFT code, HSE06 single point with band energies (32 atoms, 18 k-points, bands at 1 k-point): 39 s on 16 vCPUs (AMD EPYC).", "Our DFT code, r²SCAN single point with band energies (32 atoms, 48 k-points, bands at 4 k-points): 22 s on 4 vCPUs (AMD EPYC).", "Our DFT code, r²SCAN DFPT Γ-point phonons, permittivity and Born charges with their ground state (32 atoms, 24 k-points, further k-points of its own for the field's response): 57 s on 16 vCPUs (AMD EPYC).", "pydefect, finite-size charge corrections, 11 runs: 2 to 3 s each on 4 vCPUs (AMD EPYC), summing to 26 s.", "Our DFT code, r²SCAN single point, 4 runs (1 k-point): from 37 s (129 atoms, charged cell) to 2.3 min (129 atoms, spin-polarised) on 4 vCPUs (Intel Xeon), summing to 4.2 min.", "Its runs, timed or not, include those on the perfect crystal, and any on an element, but not those behind its hull of competing phases."]}}